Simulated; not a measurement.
{"formula": "CsTlSe", "space_group": "P4/nmm", "property": "spin–orbit splittings at the band edges", "method": {"name": "r²SCAN with spin–orbit coupling", "program": "dft", "known_error": "In our tests on 11 semiconductors with no atom heavier than tellurium, r²SCAN's split-off energies were typically 5% under the measured ones (in Carrier and Wei, arXiv:cond-mat/0403409), while its gaps are usually too narrow, and its spin splittings have had only one test against measurement (Sakano et al., arXiv:1205.3005)."}, "notes": ["The bands, and so the gap, were made self-consistent with spin–orbit coupling, with no atom moved.", "The crystal has an inversion, which with time reversal keeps every level twofold, so no band's spins are split.", "The remaining notes are on the crystal's structure and ground state.", "The gap in r²SCAN+rVV10 is typically 20 to 30% too narrow, by our tests."], "values": {"r²SCAN_gap_without_the_coupling_eV": 1.3, "r²SCAN_gap_with_the_coupling_eV": 1.27, "valence_top_at": "M", "conduction_bottom_at": "M", "valence_spin_splitting_meV": 0, "valence_spin_splitting_coefficient_α_eV_Å": 0, "conduction_spin_splitting_meV": 0, "conduction_spin_splitting_coefficient_α_eV_Å": 0}, "structure": {"origin_choice": 2, "cell": {"a": 5.135, "c": 8.534}, "sites": [["Cs", "2c", 0.25, 0.25, 0.3469], ["Tl", "2a", 0.75, 0.25, 0], ["Se", "2c", 0.25, 0.25, 0.7683]], "relaxed_in": "r²SCAN+rVV10", "starting_structure": "a calculated one, made by putting other elements into a structure from the Materials Project or the Crystallography Open Database and relaxing it with the learned potential PET-OMat"}, "ground_state": {"method": "r²SCAN+rVV10", "program": "dft", "energy_above_hull_meV_per_atom": 76, "magnetic_order": "none"}, "notes_on_the_results": {"notes": ["Without the coupling, neither edge is a threefold level that lies clear of the other bands, so no split-off energy is given.", "The remaining notes are on the crystal's structure and ground state.", "The crystal lies 76 meV per atom above another structure of this formula, one from our own calculations in space group C2/m."]}, "run_times": {"this_property": ["r²SCAN single point, 2 runs (6 atoms): 4 s (150 k-points) and 9 s (75 k-points) on 4 vCPUs.", "r²SCAN single point with band energies, 2 runs (6 atoms, 75 k-points): 8 s (bands at 3 k-points) and 9 s (bands at 47 k-points) on 4 vCPUs.", "r²SCAN+SOC single point with band energies (6 atoms, 75 k-points, with a search for the band edges over many further k-points): 7 s on 16 vCPUs (Intel Xeon).", "Together these used 3.9 vCPU-minutes."]}}